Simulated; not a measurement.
{"material": "amorphous SiO₂/largely crystalline HfO₂ with an oxide layer of 50% Sm and 50% Te", "family": "dipole layers between amorphous silica and largely crystalline hafnia", "design": {"dopant": "Sm", "codopant": "Te", "share": 50}, "added_cations_1e14_per_cm2": {"Sm": 3.63, "Te": 3.63}, "method": "Learned potentials made this structure. NEP89 quenched the two films, and PET-MAD relaxed them, and then, with every mass set to 25 u, melted the middle of the stack at 5000 K, held it at 3200 K for 4.5 ps, cooled it to 1400 K in 9 ps and then to 100 K, and relaxed it. r²SCAN in our DFT code at 500 eV (PAW, Γ point, dipole correction) then relaxed it for up to 12 steps, towards 0.12 eV/Å. Atoms tagged 0 stayed where the potentials put them, and those tagged 2 moved as one body. The undoped stacks' and crystalline oxides' values were calculated beforehand in our DFT code, with the same PAW files. A threshold shift is the vacuum step of a blank, which is the same stack with a layer of HfO₂, less this stack's. The learned potential is poor for open 4f shells, so it melted Y in place of Sm, and only the DFT relaxation tells the two apart. There Sm is trivalent, with its 4f electrons held in the core, so their levels are left out of the gap.", "check_against_measurements": "This method missed its check: for six elements, differences between mean shifts were 0.32 V off, where 0.25 was allowed and predicting no change gives 0.44. That supports a large change's direction, and not its size. The other quantities are unchecked. No measured shift was compared for Sm. No measured shift was compared for Te.", "limits": "There is no silicon channel, gate metal or fixed charge, and the layer was put at the interface by hand. The potentials have no explicit long-range electrostatics. PET-MAD's energies favour large dipoles more than r²SCAN's do, so it probably exaggerates differences between layers. The slab's free faces can set its gap. The melt's height is fixed by an assumed volume for each oxide, which the added thickness mostly repeats.", "note": "This is one small glass. Its step scatters from glass to glass by 0.6 to 1.2 V, depending on the layer, so only the mean of many is a prediction. A state's shares are as our DFT code divides it among the atoms, and another division would give other shares.", "caution": "Some of these results are doubtful; see the notes after them.", "zero_of_the_shifts": "The blank only adds HfO₂ to HfO₂, which should shift nothing, yet its vacuum step lies 0.26 ± 0.05 V from that of the stack with no layer, for an unknown cause. So the zero of these shifts is unsure by about that much, and those from the blank were mostly more negative than the measured ones.", "threshold_shift_of_all_cells_V": {"mean": -0.492, "standard_error": 0.078, "cells": 128, "mean_from_the_stack_with_no_layer": -0.228}, "r2SCAN": {"vacuum_step_hafnia_less_silica_eV": -0.917, "slab_gap_eV": 3.618, "highest_filled_state_shares": {"O": 0.95, "Si": 0.0, "Hf": 0.05, "Te": 0.0, "Sm": 0.0}, "lowest_empty_state_shares": {"O": 0.47, "Si": 0.01, "Hf": 0.09, "Te": 0.4, "Sm": 0.03}, "threshold_shift_V": -0.873, "largest_force_left_eV_per_angstrom": 0.084, "dopants": {"Sm": {"effective_coordination_number": 5.15, "oxygen_bond_angstrom": 2.33, "share_of_its_oxygens_on_Si": 0.29, "share_of_its_oxygens_on_Hf": 0.62}, "Te": {"effective_coordination_number": 3.48, "oxygen_bond_angstrom": 1.945, "share_of_its_oxygens_on_Si": 0.27, "share_of_its_oxygens_on_Hf": 0.6}}, "Si_O_Si_bridges": 44, "oxygens_on_one_Si": 9, "O_O_bonds": 0}, "structure_from_the_learned_potentials": {"cell_angstrom": [10.5, 10.5, 30.0], "elements": "O O Si O Si O Si O O O O Si O Si O O Si O O O O O O Si O O O O Si O O O Si Si Si O O Si O O Si O Si O O Si Si O O Si O Si Si O Si Si O O O O O O O O O O O Si O O Si Si Hf O O Hf O Hf Hf O O O O O O Hf O Hf O O O O O Hf Hf O Hf Hf O O Hf Hf O O Hf Hf Hf O O Hf O Hf O O O O O O Hf Hf O O O Hf O Hf O O O O O O O O O O O O Hf O O O Hf Hf O O O Te O Sm O Te Te Sm O O O O O Sm Te O Sm O O O", "tags": "1110001100010010101011111100111101111010010011000101000010111001101101012222221122122222112122221221112112112121112222121212112111211111211211211111111111111111111111", "positions_angstrom": [[7.102, 2.586, 10.45], [3.373, 5.736, 10.064], [10.361, 4.537, 12.186], [10.055, 2.446, 9.1], [4.059, 4.326, 6.15], [10.076, 6.903, 7.942], [2.173, 6.473, 10.897], [7.886, 1.23, 12.638], [9.13, 8.247, 6.063], [6.52, 6.773, 7.905], [8.006, 0.011, 5.995], [5.078, 9.545, 10.701], [5.602, 4.932, 6.084], [1.937, 6.441, 5.842], [1.264, 7.334, 9.882], [5.473, 0.71, 6.733], [5.87, 5.605, 13.217], [7.048, 4.171, 8.137], [7.21, 6.325, 12.55], [9.766, 10.467, 7.848], [8.803, 0.536, 10.343], [5.522, 8.186, 9.946], [3.774, 10.013, 9.868], [3.077, 0.959, 9.68], [4.876, 3.71, 9.617], [9.486, 5.657, 11.303], [3.003, 5.303, 5.304], [2.064, 6.485, 7.467], [8.824, 2.244, 13.493], [6.244, 0.149, 10.777], [3.606, 1.853, 10.932], [4.828, 6.828, 13.446], [3.913, 1.186, 6.577], [7.96, 6.187, 11.083], [6.498, 3.838, 9.64], [4.783, 9.189, 12.242], [1.493, 5.266, 11.715], [9.46, 9.825, 6.358], [6.94, 5.147, 10.423], [7.665, 1.368, 8.19], [1.809, 9.397, 6.1], [7.96, 7.49, 10.051], [6.841, 5.403, 7.082], [6.835, 9.361, 8.109], [7.994, 2.604, 14.868], [0.886, 2.538, 10.007], [6.793, 7.977, 8.964], [0.389, 10.054, 5.574], [3.007, 0.001, 5.867], [3.908, 8.037, 12.942], [3.948, 2.685, 5.858], [3.464, 4.375, 9.186], [1.074, 7.456, 8.303], [0.328, 6.162, 5.537], [9.141, 1.09, 8.864], [9.542, 6.713, 6.415], [2.124, 2.915, 14.211], [3.537, 4.511, 7.631], [6.399, 5.08, 14.727], [0.576, 2.91, 16.16], [2.089, 3.546, 9.499], [3.166, 1.264, 8.022], [1.465, 8.93, 7.662], [0.567, 3.097, 11.499], [2.76, 7.541, 11.938], [2.218, 7.992, 5.338], [10.249, 1.566, 13.986], [7.471, 1.137, 11.074], [8.254, 5.712, 6.302], [1.455, 1.018, 9.94], [6.946, 0.243, 7.239], [1.054, 1.884, 14.939], [9.851, 8.856, 24.258], [2.848, 2.358, 22.69], [8.096, 4.762, 24.685], [8.1, 0.948, 23.17], [9.846, 2.36, 22.687], [4.598, 0.948, 23.173], [4.099, 6.555, 16.818], [7.955, 1.467, 21.062], [2.848, 7.606, 22.673], [1.099, 10.0, 24.69], [5.317, 7.905, 15.896], [8.102, 10.004, 24.691], [9.85, 5.079, 22.87], [6.35, 8.857, 24.262], [6.348, 10.333, 22.881], [1.101, 6.194, 23.153], [9.89, 1.451, 18.645], [6.523, 7.057, 18.623], [4.596, 10.004, 24.696], [1.366, 8.286, 19.468], [9.854, 7.606, 22.671], [2.85, 3.612, 24.271], [6.349, 3.615, 24.266], [8.097, 2.318, 24.642], [2.774, 2.074, 20.542], [9.848, 3.613, 24.269], [9.851, 10.333, 22.875], [8.005, 6.32, 16.581], [4.95, 10.416, 19.433], [7.974, 5.434, 18.666], [4.601, 2.316, 24.646], [4.453, 3.11, 19.456], [6.194, 7.578, 20.525], [1.099, 0.947, 23.169], [0.106, 3.337, 18.298], [1.102, 6.376, 21.051], [1.099, 7.558, 24.629], [9.976, 7.566, 20.544], [1.1, 4.756, 24.687], [0.924, 7.125, 17.704], [3.096, 0.673, 19.002], [8.136, 10.255, 17.555], [6.349, 5.08, 22.865], [8.102, 7.564, 24.624], [6.344, 2.359, 22.686], [2.851, 5.077, 22.873], [2.891, 7.189, 20.436], [8.1, 6.197, 23.151], [0.325, 9.067, 17.026], [4.601, 4.761, 24.687], [9.687, 9.484, 20.137], [2.849, 8.855, 24.261], [1.29, 0.894, 20.981], [8.337, 0.29, 19.506], [1.095, 2.313, 24.643], [4.625, 6.282, 21.01], [6.77, 9.461, 20.06], [3.239, 8.79, 14.202], [6.351, 7.61, 22.672], [4.282, 8.686, 20.204], [2.892, 6.479, 18.462], [5.137, 4.936, 17.449], [9.489, 4.409, 19.398], [6.519, 1.392, 18.947], [4.603, 7.563, 24.624], [8.986, 3.621, 12.68], [6.345, 2.646, 20.566], [2.849, 10.331, 22.877], [9.594, 6.987, 18.633], [4.695, 1.214, 21.066], [4.6, 6.196, 23.152], [1.288, 4.831, 15.369], [0.664, 5.116, 17.304], [1.736, 3.232, 19.335], [5.096, 2.183, 16.684], [4.679, 9.762, 15.766], [2.714, 8.393, 16.637], [7.174, 1.516, 16.649], [0.238, 4.942, 13.743], [8.159, 4.766, 15.414], [1.323, 8.946, 15.324], [7.291, 8.394, 16.991], [6.495, 10.198, 15.373], [0.846, 6.922, 15.629], [5.282, 9.695, 17.619], [7.983, 3.847, 17.13], [8.094, 6.712, 20.86], [0.996, 10.386, 18.94], [4.032, 3.399, 17.616], [1.707, 0.526, 15.551], [3.13, 3.444, 12.249], [5.017, 4.398, 12.602], [6.859, 4.358, 19.888], [3.168, 5.431, 15.562]]}, "structure_after_r2SCAN": {"cell_angstrom": [10.5, 10.5, 30.0], "elements": "O O Si O Si O Si O O O O Si O Si O O Si O O O O O O Si O O O O Si O O O Si Si Si O O Si O O Si O Si O O Si Si O O Si O Si Si O Si Si O O O O O O O O O O O Si O O Si Si Hf O O Hf O Hf Hf O O O O O O Hf O Hf O O O O O Hf Hf O Hf Hf O O Hf Hf O O Hf Hf Hf O O Hf O Hf O O O O O O Hf Hf O O O Hf O Hf O O O O O O O O O O O O Hf O O O Hf Hf O O O Te O Sm O Te Te Sm O O O O O Sm Te O Sm O O O", "tags": "1110001100010010101011111100111101111010010011000101000010111001101101012222221122122222112122221221112112112121112222121212112111211111211211211111111111111111111111", "positions_angstrom": [[7.085, 2.612, 10.442], [3.348, 5.759, 10.048], [10.316, 4.614, 12.129], [10.055, 2.446, 9.1], [4.059, 4.326, 6.15], [10.076, 6.903, 7.942], [2.164, 6.503, 10.891], [7.836, 1.333, 12.662], [9.13, 8.247, 6.063], [6.52, 6.773, 7.905], [8.006, 0.011, 5.995], [5.07, 9.57, 10.703], [5.602, 4.932, 6.084], [1.937, 6.441, 5.842], [1.267, 7.382, 9.883], [5.473, 0.71, 6.733], [5.794, 5.797, 13.222], [7.048, 4.171, 8.137], [7.162, 6.435, 12.526], [9.766, 10.467, 7.848], [8.798, 0.572, 10.361], [5.536, 8.199, 9.978], [3.793, 10.024, 9.822], [3.083, 0.968, 9.676], [4.868, 3.738, 9.629], [9.454, 5.728, 11.245], [3.003, 5.303, 5.304], [2.064, 6.485, 7.467], [8.701, 2.425, 13.509], [6.256, 0.157, 10.801], [3.627, 1.854, 10.923], [4.832, 7.061, 13.547], [3.913, 1.186, 6.577], [7.925, 6.239, 11.07], [6.486, 3.87, 9.642], [4.662, 9.306, 12.236], [1.434, 5.296, 11.662], [9.46, 9.825, 6.358], [6.913, 5.188, 10.421], [7.665, 1.368, 8.19], [1.809, 9.397, 6.1], [7.965, 7.526, 10.032], [6.841, 5.403, 7.082], [6.835, 9.361, 8.109], [7.841, 2.913, 14.82], [0.878, 2.551, 10.015], [6.793, 7.977, 8.964], [0.389, 10.054, 5.574], [3.007, 0.001, 5.867], [3.807, 8.169, 12.989], [3.948, 2.685, 5.858], [3.458, 4.39, 9.19], [1.074, 7.456, 8.303], [0.328, 6.162, 5.537], [9.141, 1.09, 8.864], [9.542, 6.713, 6.415], [1.966, 3.1, 14.346], [3.537, 4.511, 7.631], [6.291, 5.246, 14.722], [0.322, 3.269, 16.22], [2.082, 3.563, 9.514], [3.166, 1.264, 8.022], [1.465, 8.93, 7.662], [0.533, 3.128, 11.498], [2.746, 7.518, 11.978], [2.218, 7.992, 5.338], [10.092, 1.764, 14.101], [7.461, 1.176, 11.087], [8.254, 5.712, 6.302], [1.463, 1.036, 9.959], [6.946, 0.243, 7.239], [0.839, 2.167, 15.098], [9.49, 9.415, 24.244], [2.486, 2.918, 22.676], [7.735, 5.322, 24.671], [7.738, 1.507, 23.156], [9.484, 2.92, 22.673], [4.237, 1.507, 23.159], [3.771, 6.984, 16.849], [7.607, 1.995, 21.066], [2.486, 8.165, 22.659], [0.738, 10.559, 24.676], [5.006, 8.338, 15.988], [7.741, 10.564, 24.677], [9.488, 5.638, 22.856], [5.988, 9.416, 24.248], [5.986, 10.892, 22.867], [0.739, 6.753, 23.139], [9.482, 1.958, 18.64], [6.246, 7.544, 18.599], [4.234, 10.563, 24.682], [0.975, 8.723, 19.349], [9.493, 8.166, 22.656], [2.488, 4.171, 24.257], [5.987, 4.174, 24.252], [7.735, 2.878, 24.628], [2.393, 2.555, 20.526], [9.486, 4.172, 24.255], [9.489, 10.892, 22.861], [7.765, 6.615, 16.524], [4.609, 10.924, 19.395], [7.622, 5.878, 18.636], [4.239, 2.876, 24.632], [4.1, 3.627, 19.468], [5.853, 8.074, 20.499], [0.738, 1.506, 23.155], [-0.298, 3.815, 18.32], [0.746, 6.917, 21.039], [0.738, 8.117, 24.615], [9.612, 8.064, 20.518], [0.738, 5.316, 24.673], [0.516, 7.508, 17.659], [2.774, 1.194, 18.965], [7.848, 10.705, 17.609], [5.988, 5.639, 22.851], [7.74, 8.123, 24.61], [5.983, 2.918, 22.672], [2.489, 5.636, 22.859], [2.533, 7.687, 20.383], [7.738, 6.756, 23.137], [-0.204, 9.298, 16.804], [4.239, 5.32, 24.673], [9.362, 9.97, 20.114], [2.487, 9.414, 24.247], [0.934, 1.38, 20.935], [7.996, 0.772, 19.554], [0.733, 2.873, 24.629], [4.262, 6.814, 20.991], [6.402, 9.966, 20.087], [3.046, 8.917, 14.197], [5.99, 8.169, 22.658], [3.914, 9.161, 20.057], [2.515, 6.871, 18.447], [4.846, 5.401, 17.479], [9.175, 4.972, 19.429], [6.178, 1.887, 18.966], [4.241, 8.122, 24.61], [8.936, 3.72, 12.597], [5.982, 3.143, 20.574], [2.488, 10.89, 22.863], [9.186, 7.482, 18.596], [4.337, 1.702, 21.044], [4.238, 6.755, 23.138], [1.058, 5.153, 15.359], [0.232, 5.533, 17.21], [1.369, 3.703, 19.291], [4.718, 2.682, 16.68], [4.425, 10.164, 15.695], [2.308, 8.798, 16.667], [6.835, 1.937, 16.649], [0.133, 5.106, 13.675], [8.038, 5.058, 15.416], [1.025, 9.229, 15.263], [7.157, 8.793, 16.891], [6.213, 10.564, 15.253], [0.609, 7.257, 15.506], [4.993, 10.339, 17.523], [7.801, 4.184, 17.132], [7.734, 7.228, 20.875], [0.668, 10.869, 18.671], [3.695, 3.889, 17.635], [1.367, 0.823, 15.86], [3.062, 3.481, 12.296], [4.912, 4.631, 12.584], [6.516, 4.839, 19.87], [2.911, 5.795, 15.599]]}, "notes_on_the_results": {"known_limit": "Where our DFT code holds a lanthanide's 4f shell in the core, it uses pslibrary's PAW files with an added f projector. That projector was set by agreement with VASP, so a repeat in VASP isn't wholly independent. "}, "run_times": ["melt and quench of 2 cells with the learned potential PET-MAD, 64 runs (166 atoms): 2,149 to 7,914 s each on 4 vCPUs (AMD EPYC, Intel Xeon).", "r²SCAN relaxation in our DFT code, 128 runs (166 atoms): 129 to 959 s each on 16 vCPUs (AMD EPYC, Intel Xeon).", "HSE06 single point in our DFT code, 4 runs (166 atoms): 522 to 1,186 s each on 16 vCPUs (AMD EPYC, Intel Xeon)."]}